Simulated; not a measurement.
{"formula": "U3Cu2Sb3", "space_group": "P6_3/mmc", "property": "a calculation that gave no result", "of": {"calculation": "small strains"}, "method": {"name": "small strains, for the crystal as relaxed in r²SCAN", "program": "The DFT code for the ground state"}, "notes": ["The remaining notes are on the crystal's structure and ground state.", "A partly filled 5f shell has several states in r²SCAN, and a calculation can end in one that is up to 0.1 eV per atom above the lowest, with another gap and another ranking of the magnetic orders. In our tests, r²SCAN's volumes for metals with moments on uranium ran from 4% too small to 7% too large.", "DFT can miss strong correlation in the 5f bands of uranium, so the real states at the Fermi level may be quite different.", "r²SCAN can give a metal moments that are too large, or that the real one lacks, and can choose the wrong order."], "caution": "The crystal's structure or ground state is in some doubt; see the notes after the results.", "structure": {"cell": {"a": 4.44, "c": 23.813}, "sites": [["U", "2c", "1/3", "2/3", 0.25], ["U", "4f", "1/3", "2/3", 0.0787], ["Cu", "4e", 0, 0, 0.1924], ["Sb", "2a", 0, 0, 0], ["Sb", "4f", "1/3", "2/3", 0.6604]], "relaxed_in": "r²SCAN", "starting_structure": "a calculated one from the Materials Project"}, "ground_state": {"method": "r²SCAN", "program": "dft", "energy_above_hull_meV_per_atom": 34, "magnetic_order": "ferromagnetic", "kind_of_order_is_decided_in_this_method": false}, "notes_on_the_results": {"notes": ["A strained cell's electrons did not reach self-consistency.", "The remaining notes are on the crystal's structure and ground state.", "The ground state's moments on uranium are the spins alone, without the orbital moments that spin–orbit coupling brings. The real moments on uranium, and their order, may be quite different, and in many such metals they vanish.", "The magnetic order is undecided, since the lowest states are too close to rank with confidence.", "A distortion to a lower symmetry strains the crystal by up to 0.6% and shifts atoms by up to 0.02 Å, which is averaged out in the structure that is given.", "Spin–orbit coupling takes the ground state's density of states at the Fermi level from 0.35 to 0.47 per eV per atom."]}, "run_times": {"this_calculation": ["r²SCAN relaxation in a fixed cell for the elastic constants, with its SCF unconverged, 10 runs (32 atoms, 132 k-points, spin-polarised): 29 min to 3.3 h each on 16 vCPUs, summing to 14 h.", "r²SCAN relaxation in a fixed cell for the elastic constants, with its SCF unconverged, 3 runs (32 atoms, 132 k-points, spin-polarised): 44 to 81 min each on 32 vCPUs (Intel Xeon), summing to 3.1 h.", "r²SCAN relaxation in a fixed cell for the elastic constants, 4 runs (32 atoms, 132 k-points, spin-polarised): from 64 min (5 steps) to 69 min (6 steps) on 16 vCPUs, summing to 4.5 h.", "r²SCAN relaxation in a fixed cell for the elastic constants (32 atoms, 132 k-points, spin-polarised, 6 steps): 54 min on 32 vCPUs (Intel Xeon).", "Together these used 425 vCPU-hours."]}}